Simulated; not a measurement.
{"molecule": "GaMe2Cl", "what": "The cross section and rate for the ionisation of chlorodimethylgallium by electrons, with its polarisability, in the gas", "formula": "C2H6ClGa", "ligands": {"Me": "methyl"}, "about": "Each species is calculated as one molecule in vacuum, in its lowest form found. Molecules are chosen to fill series, and some have never been made.", "series": ["The ions of MMe2Cl, in the gas", "The ions of GaClX2, in the gas", "The ions of GaMe2X, in the gas", "The ions of GaMeₙCl, in the gas", "The ions of GaMe₃₋ₙClₙ, in the gas"], "method": {"structure": "The lowest form found of the neutral, a singlet, from starts that the learned potential OrbMol-v2 proposed. It was relaxed in ωB97X-D3(BJ), in PySCF.", "cross_section": "The binary-encounter-Bethe (BEB) model of Kim and Rudd (Phys. Rev. A 50, 3954), a formula with no fitted constant, on the binding and kinetic energies of Hartree–Fock orbitals from PySCF 2.15.1. Those are in def2-TZVP. The level with the largest share (98%) of the orbital that ωB97X-D3(BJ)'s ion lacks is moved to ωB97M-V's vertical ionisation energy, as is any that lies above that, and the others keep Hartree–Fock's energies, which are often too deep. The rates depend strongly on those levels, so they're rougher than the peak. It's the total over all the ions that a collision gives, but leaves out excitation followed by autoionisation. Orbitals of like energies are listed together. Atoms beyond Ne have that basis uncontracted, and SBKJC core potentials, after Huo and Kim (Chem. Phys. Lett. 319, 576). Ionisation from those cores is left out.", "on_G₀W₀'s_levels": "The same sum, on ωB97X-D3(BJ)'s orbitals in that basis, with their binding energies from PySCF's G₀W₀ (density-fitted, by analytic continuation), and with no level moved. Each estimates a band of the photoelectron spectrum, without spin–orbit coupling, though beyond about 20 eV a real band often breaks up into satellites. Levels that DFT puts deeper than 40 eV only keep DFT's energies, and are marked so. A level's make-up is Löwdin's, in the free atoms' orbitals.", "dipole_and_polarisability": "ωB97M-V without its VV10 term, in PySCF, with all electrons in x2c-TZVPPall and diffuse functions. The polarisability is the electronic part alone, from the dipole in small static fields."}, "checks_against_measurements": ["On 13 measured peak cross sections of main-group molecules (etchants, CO2 and halides of Si, Ga, Ge and Sn), BEB on Hartree–Fock's levels is off by a mean of 1.54 Å² (20.6%), and it misses the limits that were set beforehand (20% in values, 50% in their differences, and 85% of those with the right sign). Its mean signed error is -9.8%, and its largest is 3.71 Å². Its differences between related molecules are 38% off, and 10 of the 11 that are clearly not zero have the right sign. On those 13, BEB on G₀W₀'s levels is off by 22.7%, and misses the limits too. On 7 more (alcohols, oxides of nitrogen and C2H2), which are too few to judge, the two are off by 12.5% and 20.6%, or 16.1% and 19.5% with a rough value for SiMe4.", "The rates, and the cross sections away from the peak, aren't checked.", "On 240 measured photoelectron bands up to 20 eV, of 50 small closed-shell molecules with no metal (matched in order), G₀W₀ is off by a mean of 0.24 eV (1.6%) and at most 1.0 eV, which passes the limit of 3% that was set beforehand. On 58 measured first bands of closed shells, many with heavy atoms, G₀W₀ is off by a mean of 0.15 eV (1.3%) and at most 0.5 eV, which passes the limit of 3% that was set beforehand. Radicals' aren't checked.", "On 16 measured polarisabilities (of hydrides, halides, three metallocenes and OsO4), ωB97M-V is off by a mean of 0.31 Å³ (3.6%), which passes the limit of 6% that was set beforehand, as do its trends. It had no case like this one, so this counts as unchecked."], "vertical_ionisation_energy_eV": {"ωB97M-V": 10.08, "PBE0-D3(BJ)": 9.78, "r²SCAN-D4": 9.6, "B2GP-PLYP-D3(BJ)": 10.04, "CCSD(T)": 10.18}, "Hartree–Fock_orbitals_[binding_eV,kinetic_eV,electrons]": [[10.8, 33.8, 2, "moved to the ionisation energy"], [12.0, 23.1, 2], [12.1, 31.5, 2], [12.3, 23.8, 2], [15.2, 25.9, 8], [15.6, 24.1, 2], [25.4, 37.8, 4], [28.3, 29.7, 2], [32.3, 346.0, 10], [123.4, 166.7, 6], [179.4, 88.6, 2], [305.2, 435.9, 4]], "BEB_cross_section_Å²": {"12 eV": 0.247, "15 eV": 1.43, "20 eV": 4.32, "30 eV": 8.14, "50 eV": 11.3, "70 eV": 11.9, "100 eV": 11.6, "200 eV": 9.21, "500 eV": 5.53, "1000 eV": 3.42}, "its_peak": {"eV": 73, "Å²": 11.9}, "BEB_rate_coefficient_for_Maxwellian_electrons_m³_per_s": {"kT = 2 eV": {"value": 2.3e-16, "with_the_methods'_highest_and_lowest_ionisation_energies": [2.2e-16, 2.7e-16]}, "kT = 3 eV": {"value": 2.1e-15, "with_the_methods'_highest_and_lowest_ionisation_energies": [2e-15, 2.3e-15]}, "kT = 5 eV": {"value": 1.5e-14, "with_the_methods'_highest_and_lowest_ionisation_energies": [1.5e-14, 1.6e-14]}, "kT = 10 eV": {"value": 8.1e-14, "with_the_methods'_highest_and_lowest_ionisation_energies": [8e-14, 8.3e-14]}}, "on_G₀W₀'s_levels": {"G₀W₀_levels_[binding_eV,kinetic_eV,electrons,make-up]": [[10.3, 35.5, 2, "50% C 2p, 38% Cl 3p"], [11.3, 23.9, 2, "93% Cl 3p"], [11.5, 34.0, 2, "56% Cl 3p, 27% C 2p"], [11.6, 25.0, 2, "58% Cl 3p, 25% C 2p"], [14.4, 27.3, 6, "59% C 2p, 36% H 1s"], [14.6, 25.3, 4, "45% C 2p, 20% H 1s"], [22.3, 44.9, 2, "49% C 2s, 37% H 1s"], [22.5, 52.8, 2, "46% C 2s, 35% H 1s"], [24.1, 110.9, 2, "60% Cl 3s, 26% Ga 3d"], [26.5, 261.4, 2, "75% Ga 3d, 21% Cl 3s"], [26.5, 343.0, 8, "97% Ga 3d"], [105.5, 165.6, 6, "100% Ga 3p", "DFT's"], [156.4, 87.9, 2, "99% Ga 3s", "DFT's"], [279.4, 435.5, 4, "99% C 1s", "DFT's"]], "BEB_cross_section_Å²": {"12 eV": 0.366, "15 eV": 1.8, "20 eV": 4.96, "30 eV": 9.07, "50 eV": 12.3, "70 eV": 12.9, "100 eV": 12.5, "200 eV": 9.96, "500 eV": 6.02, "1000 eV": 3.74}, "its_peak": {"eV": 72, "Å²": 12.9}, "BEB_rate_coefficient_for_Maxwellian_electrons_m³_per_s": {"kT = 2 eV": 2.7e-16, "kT = 3 eV": 2.5e-15, "kT = 5 eV": 1.7e-14, "kT = 10 eV": 9.1e-14}, "agreement": "Its first level, at 10.26 eV, is 2% above ωB97M-V's vertical ionisation energy. Its peak is 8% above that on Hartree–Fock's levels, and its rate at kT = 3 eV is 18% above theirs."}, "in_ωB97M-V": {"dipole_moment_D": 2.9, "mean_polarisability_Å³": 10.2}, "atoms_in_ωB97X-D3(BJ)_Å": "Ga 0.000 0.000 0.000; C 0.469 -0.717 -1.756; H -0.426 -0.757 -2.381; H 1.178 -0.048 -2.250; H 0.907 -1.714 -1.698; C 0.192 -0.691 1.817; H 0.636 -1.688 1.843; H -0.790 -0.728 2.295; H 0.812 -0.012 2.406; Cl -0.939 1.954 -0.085", "run_times": ["ωB97X-D3(BJ) relaxations of a neutral species, with its vibrations, and its single points in four functionals and with spin–orbit coupling, and its ions at that structure, its Hartree–Fock orbitals and its dipole in small fields, in PySCF (10 atoms): 569 s on 4 vCPUs (AMD EPYC).", "ωB97X-D3(BJ) single points of a neutral and its cation, with the neutral's Hartree–Fock orbitals and G0W0 levels, in PySCF (10 atoms): 77 s on 4 vCPUs (AMD EPYC)."]}